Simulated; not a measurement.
{"material": "amorphous Sc₀.₆Ga₀.₄O₁.₅ on 4H-SiC", "family": "amorphous insulators on GaN and silicon carbide", "design": {"channel": "4H-SiC", "host": "Sc", "guest": "Ga", "share": 0.4, "nitrogen": 0}, "what": "one periodic stack of amorphous Sc₀.₆Ga₀.₄O₁.₅ and 4H-SiC(0001), with two interfaces", "formula": "Ga17Sc25C120H24O75Si120", "method": "Quenched from the melt with the learned potential PET-MAD, and partly relaxed in r²SCAN with the channel's inner planes held. The barriers use this stack's line-up, HSE06 edges for the channel, and dielectric-dependent PBE0 edges for the vibrating glass. The channel is two mirrored halves, whose backs are capped with hydrogen and face each other across a gap.", "check_against_measurements": {"summary": "Barriers for holes were compared with 18 photoemission values from three groups, mostly of simple oxides on GaN. A change of insulator within one group's values was 0.63 eV off, against 1.03 eV for predicting no change, but among the metal oxides alone it was hardly better than predicting no change. Barriers for electrons failed the same check (1.6 eV off, no better than no change), and oxynitrides, the interface's own dipole and the other properties are unchecked.", "properties": {"barrier for holes": {"bar": "missed, with an error in a change of 0.63 eV, where 0.5 was allowed and predicting no change gives 1.03", "least_change_taken_as_resolved": "0.65 eV"}}, "failed": {"barrier for electrons": "an error in a change of 1.63 eV, against a bar of 0.50 and 1.60 for predicting no change"}}, "known_limit": "Against 12 measured cases on GaN and SiC, ten of this method's conduction edges were within about 0.8 eV, as often high as low. MgO's was about 3 eV too low, and that of an oxide of Al and Ti 1.5 eV too high. So a change in the barrier for electrons between insulators was no better than predicting none.", "caveats": ["By our own rule, a cell is partly crystallised if its cations' strongest Bragg peak is over half a perfect crystal's. Glassy ones have 0.15 to 0.4 of it, and some lie between.", "The hybrid's gaps of these glasses can miss those of real films by about 2 eV either way. Silica's is 9.9 eV against a measured 8.9 (Afanas'ev and Stesmans, 2000), and MgO's barriers on GaN are 2.3 eV for holes and 0.1 for electrons, against a measured 1.2 and 2.8 (Supardan and colleagues, 2019)."], "quench_ps": 13.8, "partly_crystallised": false, "strongest_bragg_peak_of_the_cations": 0.297, "barriers_ev": {"electrons": 0.264, "holes": 2.03}, "r2scan_gap_at_one_k_point_ev": 1.917, "largest_force_left_ev_angstrom": 0.051, "structure_from_learned_potential": {"lattice_angstrom": [[9.228, 5.328, 0.0], [-9.228, 5.328, 0.0], [0.0, 0.0, 45.767]], "sites_fractional": [["Si", 0.9968, 0.4994, 0.5986], ["Si", 0.1652, 0.8326, 0.5987], ["Si", 0.0035, 0.9989, 0.5985], ["Si", 0.1651, 0.331, 0.5985], ["Si", 0.3323, 0.6645, 0.5993], ["Si", 0.3353, 0.1683, 0.5989], ["Si", 0.5006, 0.5015, 0.6], ["Si", 0.6672, 0.8359, 0.6019], ["Si", 0.4964, 0.9973, 0.5984], ["Si", 0.665, 0.3343, 0.5991], ["Si", 0.8284, 0.6644, 0.5997], ["Si", 0.833, 0.1668, 0.5982], ["C", 0.1659, 0.6663, 0.5854], ["C", 0.3313, 0.9986, 0.5849], ["C", 0.1674, 0.1663, 0.5846], ["C", 0.3325, 0.4988, 0.5857], ["C", 0.4996, 0.8319, 0.5859], ["C", 0.5, 0.3349, 0.5852], ["C", 0.6658, 0.6693, 0.586], ["C", 0.8349, 0.9998, 0.586], ["C", 0.6647, 0.1655, 0.5854], ["C", 0.8315, 0.5001, 0.5851], ["C", 0.9979, 0.8301, 0.5855], ["C", 0.9989, 0.3337, 0.5848], ["Si", 0.1666, 0.6668, 0.5439], ["Si", 0.3328, 0.9996, 0.5438], ["Si", 0.1669, 0.1667, 0.5437], ["Si", 0.3334, 0.4998, 0.5442], ["Si", 0.5002, 0.8328, 0.5443], ["Si", 0.5, 0.3339, 0.5441], ["Si", 0.6665, 0.6675, 0.5445], ["Si", 0.8333, 0.9995, 0.5443], ["Si", 0.6662, 0.1665, 0.5439], ["Si", 0.8328, 0.5, 0.5439], ["Si", 0.9994, 0.8325, 0.544], ["Si", 0.9997, 0.3334, 0.5437], ["C", 0.1667, 0.5, 0.5301], ["C", 0.3333, 0.8333, 0.5301], ["C", 0.1667, 1.0, 0.5301], ["C", 0.3333, 0.3333, 0.5301], ["C", 0.5, 0.6667, 0.5301], ["C", 0.5, 0.1667, 0.5301], ["C", 0.6667, 0.5, 0.5301], ["C", 0.8333, 0.8333, 0.5301], ["C", 0.6667, 1.0, 0.5301], ["C", 0.8333, 0.3333, 0.5301], ["C", 0.0, 0.6667, 0.5301], ["C", 0.0, 0.1667, 0.5301], ["Si", 0.1667, 0.5, 0.4887], ["Si", 0.3333, 0.8333, 0.4887], ["Si", 0.1667, 1.0, 0.4887], ["Si", 0.3333, 0.3333, 0.4887], ["Si", 0.5, 0.6667, 0.4887], ["Si", 0.5, 0.1667, 0.4887], ["Si", 0.6667, 0.5, 0.4887], ["Si", 0.8333, 0.8333, 0.4887], ["Si", 0.6667, 1.0, 0.4887], ["Si", 0.8333, 0.3333, 0.4887], ["Si", 0.0, 0.6667, 0.4887], ["Si", 0.0, 0.1667, 0.4887], ["C", 0.1667, 0.6667, 0.475], ["C", 0.3333, 0.0, 0.475], ["C", 0.1667, 0.1667, 0.475], ["C", 0.3333, 0.5, 0.475], ["C", 0.5, 0.8333, 0.475], ["C", 0.5, 0.3333, 0.475], ["C", 0.6667, 0.6667, 0.475], ["C", 0.8333, 0.0, 0.475], ["C", 0.6667, 0.1667, 0.475], ["C", 0.8333, 0.5, 0.475], ["C", 0.0, 0.8333, 0.475], ["C", 0.0, 0.3333, 0.475], ["Si", 0.1667, 0.6667, 0.4337], ["Si", 0.3333, 0.0, 0.4337], ["Si", 0.1667, 0.1667, 0.4337], ["Si", 0.3333, 0.5, 0.4337], ["Si", 0.5, 0.8333, 0.4337], ["Si", 0.5, 0.3333, 0.4337], ["Si", 0.6667, 0.6667, 0.4337], ["Si", 0.8333, 0.0, 0.4337], ["Si", 0.6667, 0.1667, 0.4337], ["Si", 0.8333, 0.5, 0.4337], ["Si", 0.0, 0.8333, 0.4337], ["Si", 0.0, 0.3333, 0.4337], ["C", 1.0, 0.5, 0.4201], ["C", 0.1667, 0.8333, 0.4201], ["C", 0.0, 0.0, 0.4201], ["C", 0.1667, 0.3333, 0.4201], ["C", 0.3333, 0.6667, 0.4201], ["C", 0.3333, 0.1667, 0.4201], ["C", 0.5, 0.5, 0.4201], ["C", 0.6667, 0.8333, 0.4201], ["C", 0.5, 1.0, 0.4201], ["C", 0.6667, 0.3333, 0.4201], ["C", 0.8333, 0.6667, 0.4201], ["C", 0.8333, 0.1667, 0.4201], ["Si", 1.0, 0.5, 0.3787], ["Si", 0.1667, 0.8333, 0.3787], ["Si", 0.0, 0.0, 0.3787], ["Si", 0.1667, 0.3333, 0.3787], ["Si", 0.3333, 0.6667, 0.3787], ["Si", 0.3333, 0.1667, 0.3787], ["Si", 0.5, 0.5, 0.3787], ["Si", 0.6667, 0.8333, 0.3787], ["Si", 0.5, 1.0, 0.3787], ["Si", 0.6667, 0.3333, 0.3787], ["Si", 0.8333, 0.6667, 0.3787], ["Si", 0.8333, 0.1667, 0.3787], ["C", 0.1667, 0.6667, 0.3649], ["C", 0.3333, 0.0, 0.3649], ["C", 0.1667, 0.1667, 0.3649], ["C", 0.3333, 0.5, 0.3649], ["C", 0.5, 0.8333, 0.3649], ["C", 0.5, 0.3333, 0.3649], ["C", 0.6667, 0.6667, 0.3649], ["C", 0.8333, 0.0, 0.3649], ["C", 0.6667, 0.1667, 0.3649], ["C", 0.8333, 0.5, 0.3649], ["C", 0.0, 0.8333, 0.3649], ["C", 0.0, 0.3333, 0.3649], ["H", 0.1667, 0.6667, 0.3416], ["H", 0.3333, 0.0, 0.3416], ["H", 0.1667, 0.1667, 0.3416], ["H", 0.3333, 0.5, 0.3416], ["H", 0.5, 0.8333, 0.3416], ["H", 0.5, 0.3333, 0.3416], ["H", 0.6667, 0.6667, 0.3416], ["H", 0.8333, 0.0, 0.3416], ["H", 0.6667, 0.1667, 0.3416], ["H", 0.8333, 0.5, 0.3416], ["H", 0.0, 0.8333, 0.3416], ["H", 0.0, 0.3333, 0.3416], ["Si", 0.0007, 0.5014, 0.0001], ["Si", 0.1704, 0.8423, 0.0018], ["Si", 0.0018, 0.0068, 0.9998], ["Si", 0.1675, 0.3376, 0.9993], ["Si", 0.3348, 0.6693, 0.9994], ["Si", 0.3326, 0.1701, 0.0013], ["Si", 0.5028, 0.5055, 0.0001], ["Si", 0.6692, 0.8359, 0.0001], ["Si", 0.5004, 0.0068, 0.9998], ["Si", 0.6643, 0.3368, 0.9999], ["Si", 0.8372, 0.6719, 0.0007], ["Si", 0.8341, 0.1726, 0.9998], ["C", 0.1676, 0.6704, 0.0134], ["C", 0.3362, 0.0063, 0.0151], ["C", 0.1673, 0.1719, 0.0139], ["C", 0.3343, 0.503, 0.0133], ["C", 0.501, 0.8372, 0.0126], ["C", 0.4994, 0.3377, 0.0138], ["C", 0.6679, 0.6698, 0.0143], ["C", 0.8338, 0.0047, 0.0134], ["C", 0.6683, 0.1713, 0.0136], ["C", 0.8342, 0.5019, 0.0134], ["C", 0.0023, 0.8402, 0.0141], ["C", 0.0013, 0.3358, 0.0136], ["Si", 0.1668, 0.6671, 0.0549], ["Si", 0.334, 0.0012, 0.0556], ["Si", 0.1666, 0.1676, 0.0551], ["Si", 0.3334, 0.5003, 0.0548], ["Si", 0.5, 0.8339, 0.0545], ["Si", 0.5, 0.3342, 0.0551], ["Si", 0.6666, 0.6671, 0.0552], ["Si", 0.8333, 0.0008, 0.0548], ["Si", 0.6671, 0.1674, 0.0549], ["Si", 0.8335, 0.5, 0.0548], ["Si", 0.0003, 0.8348, 0.0551], ["Si", 0.0001, 0.3335, 0.055], ["C", 0.1667, 0.5, 0.0686], ["C", 0.3333, 0.8333, 0.0686], ["C", 0.1667, 1.0, 0.0686], ["C", 0.3333, 0.3333, 0.0686], ["C", 0.5, 0.6667, 0.0686], ["C", 0.5, 0.1667, 0.0686], ["C", 0.6667, 0.5, 0.0686], ["C", 0.8333, 0.8333, 0.0686], ["C", 0.6667, 1.0, 0.0686], ["C", 0.8333, 0.3333, 0.0686], ["C", 0.0, 0.6667, 0.0686], ["C", 0.0, 0.1667, 0.0686], ["Si", 0.1667, 0.5, 0.11], ["Si", 0.3333, 0.8333, 0.11], ["Si", 0.1667, 1.0, 0.11], ["Si", 0.3333, 0.3333, 0.11], ["Si", 0.5, 0.6667, 0.11], ["Si", 0.5, 0.1667, 0.11], ["Si", 0.6667, 0.5, 0.11], ["Si", 0.8333, 0.8333, 0.11], ["Si", 0.6667, 1.0, 0.11], ["Si", 0.8333, 0.3333, 0.11], ["Si", 0.0, 0.6667, 0.11], ["Si", 0.0, 0.1667, 0.11], ["C", 0.1667, 0.6667, 0.1238], ["C", 0.3333, 0.0, 0.1238], ["C", 0.1667, 0.1667, 0.1238], ["C", 0.3333, 0.5, 0.1238], ["C", 0.5, 0.8333, 0.1238], ["C", 0.5, 0.3333, 0.1238], ["C", 0.6667, 0.6667, 0.1238], ["C", 0.8333, 0.0, 0.1238], ["C", 0.6667, 0.1667, 0.1238], ["C", 0.8333, 0.5, 0.1238], ["C", 0.0, 0.8333, 0.1238], ["C", 0.0, 0.3333, 0.1238], ["Si", 0.1667, 0.6667, 0.1651], ["Si", 0.3333, 0.0, 0.1651], ["Si", 0.1667, 0.1667, 0.1651], ["Si", 0.3333, 0.5, 0.1651], ["Si", 0.5, 0.8333, 0.1651], ["Si", 0.5, 0.3333, 0.1651], ["Si", 0.6667, 0.6667, 0.1651], ["Si", 0.8333, 0.0, 0.1651], ["Si", 0.6667, 0.1667, 0.1651], ["Si", 0.8333, 0.5, 0.1651], ["Si", 0.0, 0.8333, 0.1651], ["Si", 0.0, 0.3333, 0.1651], ["C", 1.0, 0.5, 0.1787], ["C", 0.1667, 0.8333, 0.1787], ["C", 0.0, 0.0, 0.1787], ["C", 0.1667, 0.3333, 0.1787], ["C", 0.3333, 0.6667, 0.1787], ["C", 0.3333, 0.1667, 0.1787], ["C", 0.5, 0.5, 0.1787], ["C", 0.6667, 0.8333, 0.1787], ["C", 0.5, 1.0, 0.1787], ["C", 0.6667, 0.3333, 0.1787], ["C", 0.8333, 0.6667, 0.1787], ["C", 0.8333, 0.1667, 0.1787], ["Si", 1.0, 0.5, 0.2201], ["Si", 0.1667, 0.8333, 0.2201], ["Si", 0.0, 0.0, 0.2201], ["Si", 0.1667, 0.3333, 0.2201], ["Si", 0.3333, 0.6667, 0.2201], ["Si", 0.3333, 0.1667, 0.2201], ["Si", 0.5, 0.5, 0.2201], ["Si", 0.6667, 0.8333, 0.2201], ["Si", 0.5, 1.0, 0.2201], ["Si", 0.6667, 0.3333, 0.2201], ["Si", 0.8333, 0.6667, 0.2201], ["Si", 0.8333, 0.1667, 0.2201], ["C", 0.1667, 0.6667, 0.2338], ["C", 0.3333, 0.0, 0.2338], ["C", 0.1667, 0.1667, 0.2338], ["C", 0.3333, 0.5, 0.2338], ["C", 0.5, 0.8333, 0.2338], ["C", 0.5, 0.3333, 0.2338], ["C", 0.6667, 0.6667, 0.2338], ["C", 0.8333, 0.0, 0.2338], ["C", 0.6667, 0.1667, 0.2338], ["C", 0.8333, 0.5, 0.2338], ["C", 0.0, 0.8333, 0.2338], ["C", 0.0, 0.3333, 0.2338], ["H", 0.1667, 0.6667, 0.2572], ["H", 0.3333, 0.0, 0.2572], ["H", 0.1667, 0.1667, 0.2572], ["H", 0.3333, 0.5, 0.2572], ["H", 0.5, 0.8333, 0.2572], ["H", 0.5, 0.3333, 0.2572], ["H", 0.6667, 0.6667, 0.2572], ["H", 0.8333, 0.0, 0.2572], ["H", 0.6667, 0.1667, 0.2572], ["H", 0.8333, 0.5, 0.2572], ["H", 0.0, 0.8333, 0.2572], ["H", 0.0, 0.3333, 0.2572], ["O", 0.2052, 0.3379, 0.727], ["O", 0.5664, 0.1155, 0.7574], ["Sc", 0.4037, 0.885, 0.827], ["O", 0.8419, 0.3603, 0.9116], ["Sc", 0.6652, 0.0977, 0.7923], ["O", 0.5041, 0.5069, 0.6353], ["O", 0.0102, 0.8076, 0.7482], ["Ga", 0.9553, 0.1939, 0.7757], ["O", 0.6653, 0.3309, 0.6347], ["O", 0.9678, 0.8464, 0.8025], ["Sc", 0.705, 0.677, 0.9382], ["O", 0.0138, 0.6203, 0.8631], ["O", 0.0092, 0.1645, 0.9153], ["O", 0.0644, 0.5742, 0.7805], ["Sc", 0.0024, 0.0085, 0.8858], ["O", 0.3168, 0.7817, 0.8665], ["O", 0.7784, 0.525, 0.6875], ["Sc", 0.1463, 0.4869, 0.6594], ["O", 0.1664, 0.3385, 0.9628], ["Ga", 0.9942, 0.217, 0.7184], ["Ga", 0.136, 0.7672, 0.7696], ["O", 0.4837, 0.1718, 0.9184], ["O", 0.1102, 0.936, 0.8575], ["Sc", 0.0007, 0.3482, 0.9319], ["Sc", 0.657, 0.5814, 0.783], ["O", 0.1696, 0.0148, 0.9148], ["Ga", 0.5073, 0.343, 0.9351], ["O", 0.3206, 0.8563, 0.918], ["O", 0.3063, 0.9747, 0.6865], ["Sc", 0.983, 0.1428, 0.6589], ["O", 0.631, 0.8596, 0.8635], ["O", 0.8412, 0.6786, 0.9659], ["O", 0.7929, 0.5223, 0.8032], ["O", 0.1575, 0.6556, 0.6808], ["Sc", 0.272, 0.2924, 0.7668], ["O", 0.0115, 0.4963, 0.9642], ["O", 0.3277, 0.6571, 0.9634], ["Ga", 0.3072, 0.2786, 0.7042], ["O", 0.1556, 0.1184, 0.6856], ["O", 0.676, 0.705, 0.6896], ["Sc", 0.9777, 0.656, 0.6641], ["O", 0.8971, 0.2703, 0.7455], ["O", 0.6823, 0.8345, 0.9643], ["O", 0.704, 0.7105, 0.8272], ["Sc", 0.1627, 0.8357, 0.8872], ["O", 0.4892, 0.3987, 0.6917], ["Ga", 0.8492, 0.5366, 0.8991], ["O", 0.1637, 0.8372, 0.6358], ["O", 0.3221, 0.6606, 0.6353], ["Sc", 0.4731, 0.0092, 0.7177], ["O", 0.83, 0.1661, 0.6344], ["Sc", 0.8866, 0.6744, 0.8327], ["Sc", 0.1568, 0.96, 0.7176], ["Ga", 0.9068, 0.9027, 0.7681], ["O", 0.4967, 0.0242, 0.9646], ["O", 0.5721, 0.8933, 0.8084], ["O", 0.1506, 0.3246, 0.6341], ["Sc", 0.6587, 0.1685, 0.6548], ["O", 0.7821, 0.6276, 0.872], ["O", 0.5086, 0.5133, 0.9635], ["Ga", 0.6752, 0.8682, 0.6778], ["O", 0.2868, 0.9011, 0.7447], ["O", 0.0172, 0.6888, 0.9159], ["O", 0.3368, 0.1631, 0.6342], ["Sc", 0.16, 0.6841, 0.9428], ["O", 0.997, 0.8124, 0.6914], ["O", 0.6702, 0.4966, 0.9183], ["O", 0.3346, 0.3324, 0.9213], ["O", 0.8347, 0.1813, 0.9629], ["Ga", 0.1952, 0.0177, 0.6553], ["O", 0.5227, 0.6668, 0.9076], ["Ga", 0.1612, 0.58, 0.8703], ["O", 0.8683, 0.2942, 0.8018], ["Sc", 0.3517, 0.5192, 0.9332], ["O", 0.465, 0.433, 0.7774], ["O", 0.661, 0.0149, 0.9165], ["O", 0.6718, 0.848, 0.6372], ["Sc", 0.6258, 0.3601, 0.7129], ["O", 0.828, 0.0136, 0.7907], ["Ga", 0.0753, 0.4437, 0.8084], ["O", 0.5131, 0.882, 0.6904], ["Ga", 0.1691, 0.1666, 0.9388], ["O", 0.3224, 0.1643, 0.965], ["Ga", 0.6733, 0.717, 0.8745], ["O", 0.3404, 0.1731, 0.7364], ["O", 0.9985, 0.5056, 0.6346], ["Ga", 0.6424, 0.5559, 0.6628], ["O", 0.1872, 0.857, 0.9664], ["Sc", 0.8554, 0.4328, 0.7709], ["O", 0.6206, 0.188, 0.6964], ["O", 0.0138, 0.0826, 0.7481], ["Ga", 0.7386, 0.9009, 0.8262], ["Ga", 0.3342, 0.0139, 0.9401], ["O", 0.2282, 0.1249, 0.7973], ["O", 0.1764, 0.5263, 0.9104], ["Sc", 0.4979, 0.8453, 0.8971], ["Sc", 0.3708, 0.0687, 0.7788], ["O", 0.4923, 0.9953, 0.6346], ["O", 0.8223, 0.8546, 0.9078], ["O", 0.1776, 0.4823, 0.841], ["O", 0.8214, 0.6547, 0.6356], ["Sc", 0.8204, 0.6951, 0.7184], ["O", 0.8392, 0.0359, 0.6911], ["O", 0.7416, 0.4967, 0.7457], ["O", 0.1314, 0.3283, 0.7898], ["O", 0.9327, 0.0236, 0.8452], ["Sc", 0.8197, 0.0022, 0.9377], ["Sc", 0.3371, 0.8227, 0.6628], ["O", 0.7375, 0.7511, 0.7545], ["O", 0.5018, 0.0929, 0.8147], ["O", 0.6454, 0.3287, 0.9646], ["O", 0.0052, 0.0284, 0.9643], ["Sc", 0.663, 0.1878, 0.9344], ["Ga", 0.0839, 0.0143, 0.8231], ["O", 0.0247, 0.3164, 0.6841], ["O", 0.0221, 0.0022, 0.6345], ["O", 0.2496, 0.8645, 0.801]]}, "structure_after_r2scan": {"lattice_angstrom": [[9.228, 5.328, 0.0], [-9.228, 5.328, 0.0], [0.0, 0.0, 45.767]], "sites_fractional": [["Si", 0.9961, 0.498, 0.598], ["Si", 0.164, 0.831, 0.5982], ["Si", 0.002, 0.9972, 0.5978], ["Si", 0.1643, 0.3297, 0.5979], ["Si", 0.3317, 0.6636, 0.5989], ["Si", 0.3335, 0.1663, 0.5989], ["Si", 0.4998, 0.5002, 0.5994], ["Si", 0.6664, 0.8348, 0.6016], ["Si", 0.4959, 0.9965, 0.5984], ["Si", 0.664, 0.3315, 0.5989], ["Si", 0.8276, 0.663, 0.599], ["Si", 0.8314, 0.1654, 0.5978], ["C", 0.1652, 0.6652, 0.5851], ["C", 0.3307, 0.9976, 0.5849], ["C", 0.1666, 0.1651, 0.5844], ["C", 0.3318, 0.4978, 0.5854], ["C", 0.499, 0.8312, 0.5859], ["C", 0.4991, 0.3331, 0.5853], ["C", 0.6651, 0.6685, 0.5857], ["C", 0.8337, 0.9987, 0.5858], ["C", 0.6637, 0.1639, 0.585], ["C", 0.8304, 0.4982, 0.585], ["C", 0.9971, 0.8288, 0.5851], ["C", 0.9979, 0.3323, 0.5846], ["Si", 0.1665, 0.6666, 0.5438], ["Si", 0.3328, 0.9994, 0.5438], ["Si", 0.1669, 0.1666, 0.5436], ["Si", 0.3333, 0.4996, 0.544], ["Si", 0.5001, 0.8326, 0.5443], ["Si", 0.4998, 0.3333, 0.5441], ["Si", 0.6664, 0.6674, 0.5444], ["Si", 0.8332, 0.9993, 0.5442], ["Si", 0.666, 0.1661, 0.5438], ["Si", 0.8325, 0.4996, 0.5439], ["Si", 0.9993, 0.8322, 0.5438], ["Si", 0.9995, 0.3331, 0.5436], ["C", 0.1667, 0.5, 0.5301], ["C", 0.3333, 0.8333, 0.5301], ["C", 0.1667, 1.0, 0.5301], ["C", 0.3333, 0.3333, 0.5301], ["C", 0.5, 0.6667, 0.5301], ["C", 0.5, 0.1667, 0.5301], ["C", 0.6667, 0.5, 0.5301], ["C", 0.8333, 0.8333, 0.5301], ["C", 0.6667, 1.0, 0.5301], ["C", 0.8333, 0.3333, 0.5301], ["C", 0.0, 0.6667, 0.5301], ["C", 0.0, 0.1667, 0.5301], ["Si", 0.1667, 0.5, 0.4887], ["Si", 0.3333, 0.8333, 0.4887], ["Si", 0.1667, 1.0, 0.4887], ["Si", 0.3333, 0.3333, 0.4887], ["Si", 0.5, 0.6667, 0.4887], ["Si", 0.5, 0.1667, 0.4887], ["Si", 0.6667, 0.5, 0.4887], ["Si", 0.8333, 0.8333, 0.4887], ["Si", 0.6667, 1.0, 0.4887], ["Si", 0.8333, 0.3333, 0.4887], ["Si", 0.0, 0.6667, 0.4887], ["Si", 0.0, 0.1667, 0.4887], ["C", 0.1667, 0.6667, 0.475], ["C", 0.3333, 0.0, 0.475], ["C", 0.1667, 0.1667, 0.475], ["C", 0.3333, 0.5, 0.475], ["C", 0.5, 0.8333, 0.475], ["C", 0.5, 0.3333, 0.475], ["C", 0.6667, 0.6667, 0.475], ["C", 0.8333, 0.0, 0.475], ["C", 0.6667, 0.1667, 0.475], ["C", 0.8333, 0.5, 0.475], ["C", 0.0, 0.8333, 0.475], ["C", 0.0, 0.3333, 0.475], ["Si", 0.1667, 0.6667, 0.4337], ["Si", 0.3333, 0.0, 0.4337], ["Si", 0.1667, 0.1667, 0.4337], ["Si", 0.3333, 0.5, 0.4337], ["Si", 0.5, 0.8333, 0.4337], ["Si", 0.5, 0.3333, 0.4337], ["Si", 0.6667, 0.6667, 0.4337], ["Si", 0.8333, 0.0, 0.4337], ["Si", 0.6667, 0.1667, 0.4337], ["Si", 0.8333, 0.5, 0.4337], ["Si", 0.0, 0.8333, 0.4337], ["Si", 0.0, 0.3333, 0.4337], ["C", 1.0, 0.5, 0.4201], ["C", 0.1667, 0.8333, 0.4201], ["C", 0.0, 0.0, 0.4201], ["C", 0.1667, 0.3333, 0.4201], ["C", 0.3333, 0.6667, 0.4201], ["C", 0.3333, 0.1667, 0.4201], ["C", 0.5, 0.5, 0.4201], ["C", 0.6667, 0.8333, 0.4201], ["C", 0.5, 1.0, 0.4201], ["C", 0.6667, 0.3333, 0.4201], ["C", 0.8333, 0.6667, 0.4201], ["C", 0.8333, 0.1667, 0.4201], ["Si", 1.0, 0.5, 0.3787], ["Si", 0.1667, 0.8333, 0.3787], ["Si", 0.0, 0.0, 0.3787], ["Si", 0.1667, 0.3333, 0.3787], ["Si", 0.3333, 0.6667, 0.3787], ["Si", 0.3333, 0.1667, 0.3787], ["Si", 0.5, 0.5, 0.3787], ["Si", 0.6667, 0.8333, 0.3787], ["Si", 0.5, 1.0, 0.3787], ["Si", 0.6667, 0.3333, 0.3787], ["Si", 0.8333, 0.6667, 0.3787], ["Si", 0.8333, 0.1667, 0.3787], ["C", 0.1667, 0.6667, 0.3649], ["C", 0.3333, 0.0, 0.3649], ["C", 0.1667, 0.1667, 0.3649], ["C", 0.3333, 0.5, 0.3649], ["C", 0.5, 0.8333, 0.3649], ["C", 0.5, 0.3333, 0.3649], ["C", 0.6667, 0.6667, 0.3649], ["C", 0.8333, 0.0, 0.3649], ["C", 0.6667, 0.1667, 0.3649], ["C", 0.8333, 0.5, 0.3649], ["C", 0.0, 0.8333, 0.3649], ["C", 0.0, 0.3333, 0.3649], ["H", 0.1667, 0.6667, 0.3416], ["H", 0.3333, 0.0, 0.3416], ["H", 0.1667, 0.1667, 0.3416], ["H", 0.3333, 0.5, 0.3416], ["H", 0.5, 0.8333, 0.3416], ["H", 0.5, 0.3333, 0.3416], ["H", 0.6667, 0.6667, 0.3416], ["H", 0.8333, 0.0, 0.3416], ["H", 0.6667, 0.1667, 0.3416], ["H", 0.8333, 0.5, 0.3416], ["H", 0.0, 0.8333, 0.3416], ["H", 0.0, 0.3333, 0.3416], ["Si", 0.0009, 0.4989, 0.9997], ["Si", 0.1703, 0.8378, 0.0015], ["Si", 0.0021, 0.0038, 0.9999], ["Si", 0.1675, 0.3342, 0.9993], ["Si", 0.3338, 0.666, 0.9992], ["Si", 0.3323, 0.1664, 0.0015], ["Si", 0.5021, 0.5015, 0.0005], ["Si", 0.6693, 0.8332, 0.0004], ["Si", 0.5015, 0.0037, 0.0002], ["Si", 0.6639, 0.3339, 0.9994], ["Si", 0.8396, 0.6687, 0.0009], ["Si", 0.8338, 0.1691, 0.9998], ["C", 0.1673, 0.6672, 0.0133], ["C", 0.3358, 0.0026, 0.0149], ["C", 0.1674, 0.1692, 0.0139], ["C", 0.3342, 0.5005, 0.0132], ["C", 0.5009, 0.834, 0.0126], ["C", 0.4993, 0.3343, 0.0138], ["C", 0.6691, 0.6669, 0.014], ["C", 0.8341, 0.0022, 0.0134], ["C", 0.6687, 0.1694, 0.0135], ["C", 0.8341, 0.4985, 0.0133], ["C", 0.0033, 0.8378, 0.014], ["C", 0.0013, 0.3333, 0.0132], ["Si", 0.1666, 0.6665, 0.0548], ["Si", 0.3338, 0.0005, 0.0555], ["Si", 0.1666, 0.1672, 0.0551], ["Si", 0.3333, 0.4998, 0.0548], ["Si", 0.4999, 0.8332, 0.0546], ["Si", 0.4999, 0.3336, 0.0551], ["Si", 0.6669, 0.6665, 0.0551], ["Si", 0.8334, 0.0005, 0.0549], ["Si", 0.6673, 0.1673, 0.0549], ["Si", 0.8334, 0.4992, 0.0547], ["Si", 0.0006, 0.8344, 0.0551], ["Si", 0.0001, 0.3331, 0.0548], ["C", 0.1667, 0.5, 0.0686], ["C", 0.3333, 0.8333, 0.0686], ["C", 0.1667, 1.0, 0.0686], ["C", 0.3333, 0.3333, 0.0686], ["C", 0.5, 0.6667, 0.0686], ["C", 0.5, 0.1667, 0.0686], ["C", 0.6667, 0.5, 0.0686], ["C", 0.8333, 0.8333, 0.0686], ["C", 0.6667, 1.0, 0.0686], ["C", 0.8333, 0.3333, 0.0686], ["C", 0.0, 0.6667, 0.0686], ["C", 0.0, 0.1667, 0.0686], ["Si", 0.1667, 0.5, 0.11], ["Si", 0.3333, 0.8333, 0.11], ["Si", 0.1667, 1.0, 0.11], ["Si", 0.3333, 0.3333, 0.11], ["Si", 0.5, 0.6667, 0.11], ["Si", 0.5, 0.1667, 0.11], ["Si", 0.6667, 0.5, 0.11], ["Si", 0.8333, 0.8333, 0.11], ["Si", 0.6667, 1.0, 0.11], ["Si", 0.8333, 0.3333, 0.11], ["Si", 0.0, 0.6667, 0.11], ["Si", 0.0, 0.1667, 0.11], ["C", 0.1667, 0.6667, 0.1238], ["C", 0.3333, 0.0, 0.1238], ["C", 0.1667, 0.1667, 0.1238], ["C", 0.3333, 0.5, 0.1238], ["C", 0.5, 0.8333, 0.1238], ["C", 0.5, 0.3333, 0.1238], ["C", 0.6667, 0.6667, 0.1238], ["C", 0.8333, 0.0, 0.1238], ["C", 0.6667, 0.1667, 0.1238], ["C", 0.8333, 0.5, 0.1238], ["C", 0.0, 0.8333, 0.1238], ["C", 0.0, 0.3333, 0.1238], ["Si", 0.1667, 0.6667, 0.1651], ["Si", 0.3333, 0.0, 0.1651], ["Si", 0.1667, 0.1667, 0.1651], ["Si", 0.3333, 0.5, 0.1651], ["Si", 0.5, 0.8333, 0.1651], ["Si", 0.5, 0.3333, 0.1651], ["Si", 0.6667, 0.6667, 0.1651], ["Si", 0.8333, 0.0, 0.1651], ["Si", 0.6667, 0.1667, 0.1651], ["Si", 0.8333, 0.5, 0.1651], ["Si", 0.0, 0.8333, 0.1651], ["Si", 0.0, 0.3333, 0.1651], ["C", 1.0, 0.5, 0.1787], ["C", 0.1667, 0.8333, 0.1787], ["C", 0.0, 0.0, 0.1787], ["C", 0.1667, 0.3333, 0.1787], ["C", 0.3333, 0.6667, 0.1787], ["C", 0.3333, 0.1667, 0.1787], ["C", 0.5, 0.5, 0.1787], ["C", 0.6667, 0.8333, 0.1787], ["C", 0.5, 1.0, 0.1787], ["C", 0.6667, 0.3333, 0.1787], ["C", 0.8333, 0.6667, 0.1787], ["C", 0.8333, 0.1667, 0.1787], ["Si", 1.0, 0.5, 0.2201], ["Si", 0.1667, 0.8333, 0.2201], ["Si", 0.0, 0.0, 0.2201], ["Si", 0.1667, 0.3333, 0.2201], ["Si", 0.3333, 0.6667, 0.2201], ["Si", 0.3333, 0.1667, 0.2201], ["Si", 0.5, 0.5, 0.2201], ["Si", 0.6667, 0.8333, 0.2201], ["Si", 0.5, 1.0, 0.2201], ["Si", 0.6667, 0.3333, 0.2201], ["Si", 0.8333, 0.6667, 0.2201], ["Si", 0.8333, 0.1667, 0.2201], ["C", 0.1667, 0.6667, 0.2338], ["C", 0.3333, 0.0, 0.2338], ["C", 0.1667, 0.1667, 0.2338], ["C", 0.3333, 0.5, 0.2338], ["C", 0.5, 0.8333, 0.2338], ["C", 0.5, 0.3333, 0.2338], ["C", 0.6667, 0.6667, 0.2338], ["C", 0.8333, 0.0, 0.2338], ["C", 0.6667, 0.1667, 0.2338], ["C", 0.8333, 0.5, 0.2338], ["C", 0.0, 0.8333, 0.2338], ["C", 0.0, 0.3333, 0.2338], ["H", 0.1667, 0.6667, 0.2572], ["H", 0.3333, 0.0, 0.2572], ["H", 0.1667, 0.1667, 0.2572], ["H", 0.3333, 0.5, 0.2572], ["H", 0.5, 0.8333, 0.2572], ["H", 0.5, 0.3333, 0.2572], ["H", 0.6667, 0.6667, 0.2572], ["H", 0.8333, 0.0, 0.2572], ["H", 0.6667, 0.1667, 0.2572], ["H", 0.8333, 0.5, 0.2572], ["H", 0.0, 0.8333, 0.2572], ["H", 0.0, 0.3333, 0.2572], ["O", 0.1779, 0.2983, 0.7282], ["O", 0.5585, 0.0861, 0.7628], ["Sc", 0.3768, 0.7834, 0.8245], ["O", 0.8393, 0.3516, 0.9129], ["Sc", 0.6528, 0.0464, 0.7962], ["O", 0.5013, 0.5062, 0.6346], ["O", 0.9987, 0.7677, 0.7466], ["Ga", 0.948, 0.1505, 0.7756], ["O", 0.6635, 0.3235, 0.6345], ["O", 0.9721, 0.8025, 0.8032], ["Sc", 0.7012, 0.6655, 0.9419], ["O", 0.9588, 0.5315, 0.8603], ["O", 0.0093, 0.1528, 0.9146], ["O", 0.0381, 0.5264, 0.7747], ["Sc", 0.0002, 0.9907, 0.8857], ["O", 0.3045, 0.7597, 0.8681], ["O", 0.7621, 0.5118, 0.6859], ["Sc", 0.1476, 0.4866, 0.6586], ["O", 0.1668, 0.3328, 0.9625], ["Ga", 0.9785, 0.202, 0.7157], ["Ga", 0.1226, 0.7247, 0.7666], ["O", 0.4849, 0.1643, 0.9181], ["O", 0.1351, 0.9494, 0.8593], ["Sc", 0.9985, 0.3394, 0.9322], ["Sc", 0.6404, 0.5397, 0.7788], ["O", 0.1741, 0.008, 0.9161], ["Ga", 0.5128, 0.3389, 0.9334], ["O", 0.3365, 0.8574, 0.9192], ["O", 0.297, 0.9643, 0.6865], ["Sc", 0.984, 0.1426, 0.6571], ["O", 0.6117, 0.808, 0.8614], ["O", 0.8499, 0.6726, 0.9658], ["O", 0.7611, 0.4607, 0.8003], ["O", 0.1549, 0.6514, 0.6803], ["Sc", 0.2554, 0.2454, 0.7659], ["O", 0.0131, 0.4946, 0.9636], ["O", 0.324, 0.6508, 0.9632], ["Ga", 0.2928, 0.2669, 0.7026], ["O", 0.1434, 0.1062, 0.6845], ["O", 0.6753, 0.7039, 0.6889], ["Sc", 0.9728, 0.6487, 0.6628], ["O", 0.8783, 0.2198, 0.7461], ["O", 0.683, 0.8303, 0.9646], ["O", 0.6933, 0.6586, 0.8179], ["Sc", 0.1983, 0.8617, 0.8884], ["O", 0.4701, 0.4023, 0.6903], ["Ga", 0.8527, 0.5267, 0.8956], ["O", 0.1604, 0.8325, 0.6354], ["O", 0.3204, 0.6594, 0.6348], ["Sc", 0.463, 0.0037, 0.7188], ["O", 0.8273, 0.1638, 0.6341], ["Sc", 0.8541, 0.6158, 0.8288], ["Sc", 0.1452, 0.9456, 0.7184], ["Ga", 0.9039, 0.8596, 0.7694], ["O", 0.5009, 0.0199, 0.9649], ["O", 0.5577, 0.8285, 0.8048], ["O", 0.1484, 0.3222, 0.6335], ["Sc", 0.6576, 0.1651, 0.6558], ["O", 0.7877, 0.6304, 0.87], ["O", 0.5078, 0.5069, 0.9639], ["Ga", 0.673, 0.8663, 0.6777], ["O", 0.2764, 0.8855, 0.7453], ["O", 0.0373, 0.6857, 0.9087], ["O", 0.3316, 0.1584, 0.6342], ["Sc", 0.1597, 0.6773, 0.9412], ["O", 0.9907, 0.8024, 0.691], ["O", 0.6737, 0.4981, 0.9164], ["O", 0.3373, 0.3261, 0.9213], ["O", 0.8334, 0.1737, 0.9627], ["Ga", 0.1902, 0.0107, 0.6549], ["O", 0.5214, 0.6605, 0.9109], ["Ga", 0.1406, 0.5621, 0.869], ["O", 0.86, 0.2547, 0.8015], ["Sc", 0.3463, 0.5084, 0.9343], ["O", 0.4442, 0.4004, 0.7725], ["O", 0.6655, 0.0067, 0.9146], ["O", 0.671, 0.8482, 0.637], ["Sc", 0.5902, 0.343, 0.7123], ["O", 0.8226, 0.9727, 0.7919], ["Ga", 0.0641, 0.4154, 0.8048], ["O", 0.5126, 0.8837, 0.6905], ["Ga", 0.1708, 0.1595, 0.9389], ["O", 0.3213, 0.157, 0.9652], ["Ga", 0.6748, 0.7019, 0.882], ["O", 0.3512, 0.1654, 0.7306], ["O", 0.9977, 0.5026, 0.6341], ["Ga", 0.6381, 0.5551, 0.6619], ["O", 0.1871, 0.8475, 0.9658], ["Sc", 0.8236, 0.375, 0.7681], ["O", 0.6109, 0.1826, 0.6977], ["O", 0.0223, 0.0393, 0.7514], ["Ga", 0.7202, 0.8397, 0.8243], ["Ga", 0.3404, 0.01, 0.9424], ["O", 0.2259, 0.085, 0.7982], ["O", 0.1714, 0.51, 0.9092], ["Sc", 0.4985, 0.835, 0.8966], ["Sc", 0.3617, 0.0126, 0.7854], ["O", 0.4925, 0.9954, 0.6346], ["O", 0.8199, 0.8398, 0.9098], ["O", 0.1946, 0.5306, 0.8326], ["O", 0.8206, 0.6537, 0.6349], ["Sc", 0.813, 0.6747, 0.7168], ["O", 0.8392, 0.0375, 0.6904], ["O", 0.7285, 0.4645, 0.7435], ["O", 0.1214, 0.2894, 0.7914], ["O", 0.9121, 0.9643, 0.8455], ["Sc", 0.8216, 0.995, 0.9381], ["Sc", 0.3358, 0.8211, 0.6625], ["O", 0.7327, 0.7224, 0.7535], ["O", 0.48, 0.0097, 0.8198], ["O", 0.6447, 0.3248, 0.9638], ["O", 0.0054, 0.0233, 0.9642], ["Sc", 0.6636, 0.1779, 0.9342], ["Ga", 0.0756, 0.9742, 0.8233], ["O", 0.0232, 0.316, 0.6833], ["O", 0.0181, 0.9983, 0.6338], ["O", 0.2375, 0.7996, 0.7992]]}, "definitions": "The barrier for holes is the channel's valence edge less the insulator's, and that for electrons is the insulator's conduction edge less the channel's. By our own rule, the glass's valence edge passes over one filled level for every 20 anions, which in oxides usually puts it 0.2 to 0.7 eV under the highest, and with nitrogen can put it further. Its conduction edge passes over up to as many empty levels that are spread over fewer than ten atoms.", "run_times": ["r²SCAN and HSE06 on the channel's crystal (8 atoms): 8 s on 16 vCPUs (Intel Xeon).", "melt, quench and vibrations of the glass with PET-MAD, 6 runs (115 atoms): 1,354 to 2,599 s each on 4 vCPUs (AMD EPYC, Intel Xeon).", "r²SCAN relaxation of the glass in the DFT code, 6 runs (115 atoms): 100 to 635 s each on 16 vCPUs (AMD EPYC, Intel Xeon).", "levels of the glass in the DFT code, once with HSE06 and twice with dielectric-dependent PBE0, 6 runs (115 atoms): 388 to 642 s each on 16 vCPUs (AMD EPYC).", "melt and quench of the insulator on the channel with PET-MAD, 10 runs (285 atoms): 927 to 1,971 s each on 16 vCPUs (AMD EPYC, Intel Xeon).", "r²SCAN relaxation of the stack in the DFT code, 10 runs (381 atoms): 204 to 330 s each on 16 vCPUs (AMD EPYC, Intel Xeon)."]}